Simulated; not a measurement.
{"material": "amorphous SiO₂/largely crystalline HfO₂ with an oxide layer of 50% B and 50% Ca", "family": "dipole layers between amorphous silica and largely crystalline hafnia", "design": {"dopant": "Ca", "codopant": "B", "share": 50}, "added_cations_1e14_per_cm2": {"B": 3.63, "Ca": 3.63}, "method": "Learned potentials made this structure. NEP89 quenched the two films, and PET-MAD relaxed them, and then, with every mass set to 25 u, melted the middle of the stack at 5000 K, held it at 3200 K for 4.5 ps, cooled it to 1400 K in 9 ps and then to 100 K, and relaxed it. r²SCAN at 500 eV (PAW, Γ point, dipole correction) then relaxed it for up to 12 steps, towards 0.12 eV/Å. Atoms tagged 0 stayed where the potentials put them, and those tagged 2 moved as one body. The undoped stacks' and crystalline oxides' values were calculated beforehand in the DFT code, with the same PAW files. A threshold shift is the vacuum step of a blank, which is the same stack with a layer of HfO₂, less this stack's.", "check_against_measurements": "This method missed its check: for six elements, differences between mean shifts were 0.32 V off, where 0.25 was allowed and predicting no change gives 0.44. That supports a large change's direction, and not its size. The other quantities are unchecked. No measured shift was compared for B. No measured shift was compared for Ca.", "limits": "There is no silicon channel, gate metal or fixed charge, and the layer was put at the interface by hand. The potentials have no explicit long-range electrostatics. PET-MAD's energies favour large dipoles more than r²SCAN's do, so it probably exaggerates differences between layers. The slab's free faces can set its gap. The melt's height is fixed by an assumed volume for each oxide, which the added thickness mostly repeats.", "note": "This is one small glass. Its step scatters from glass to glass by 0.6 to 1.2 V, depending on the layer, so only the mean of many is a prediction. A state's shares are as the DFT code divides it among the atoms, and another division would give other shares.", "zero_of_the_shifts": "The blank only adds HfO₂ to HfO₂, which should shift nothing, yet its vacuum step lies 0.26 ± 0.05 V from that of the stack with no layer, for an unknown cause. So the zero of these shifts is unsure by about that much, and those from the blank were mostly more negative than the measured ones.", "threshold_shift_of_all_cells_V": {"mean": -0.657, "standard_error": 0.076, "cells": 128, "mean_from_the_stack_with_no_layer": -0.392}, "r2SCAN": {"vacuum_step_hafnia_less_silica_eV": 1.147, "slab_gap_eV": 3.075, "highest_filled_state_shares": {"Si": 0.0, "O": 0.95, "Hf": 0.05, "Ca": 0.0, "B": 0.0}, "lowest_empty_state_shares": {"Si": 0.27, "O": 0.67, "Hf": 0.0, "Ca": 0.06, "B": 0.0}, "threshold_shift_V": -3.012, "largest_force_left_eV_per_angstrom": 0.876, "dopants": {"B": {"effective_coordination_number": 2.96, "oxygen_bond_angstrom": 1.375, "share_of_its_oxygens_on_Si": 0.33, "share_of_its_oxygens_on_Hf": 0.67}, "Ca": {"effective_coordination_number": 4.79, "oxygen_bond_angstrom": 2.357, "share_of_its_oxygens_on_Si": 0.52, "share_of_its_oxygens_on_Hf": 0.62}}, "Si_O_Si_bridges": 40, "oxygens_on_one_Si": 16, "O_O_bonds": 0}, "structure_from_the_learned_potentials": {"cell_angstrom": [10.5, 10.5, 29.0], "elements": "Si O O O O Si O Si O O O O O O O O Si O O O O Si Si O Si Si Si Si O O O O O O O O O Si O O O Si Si O O O Si O Si Si Si Si O O Si O O O O O O O Si Si O O Si Si O Si O O O O O O O Hf O O O O O O Hf Hf Hf Hf Hf Hf Hf O O Hf Hf Hf Hf Hf Hf Hf Hf Hf Hf O O O O O Hf O O O Hf O O Hf O O O O O O O O O O O O O Hf O O Hf O O O O O Hf O O O O O O Ca B O O Ca O B O Ca O O B O B O O Ca", "tags": "000001100110010111111111100010001000000110111110011101001001010011111110221112121112121112222121111112212212211121221112221222122211222211122112111111111111111111", "positions_angstrom": [[9.438, 1.567, 7.574], [3.667, 6.087, 7.733], [10.252, 8.343, 5.953], [7.912, 2.169, 7.727], [0.241, 3.894, 8.855], [2.567, 8.496, 13.013], [6.774, 3.419, 15.568], [0.986, 3.529, 7.482], [6.335, 0.138, 7.488], [6.9, 5.01, 10.946], [5.7, 0.629, 12.234], [3.45, 8.221, 9.256], [4.907, 9.695, 5.596], [1.737, 2.248, 10.517], [9.073, 8.654, 8.453], [0.632, 5.777, 13.307], [1.743, 5.768, 12.164], [7.355, 2.49, 11.531], [1.083, 5.568, 10.662], [4.641, 2.898, 11.577], [3.861, 9.356, 12.525], [6.374, 6.526, 10.855], [7.415, 2.287, 16.568], [2.667, 7.071, 12.209], [10.234, 5.004, 9.924], [6.342, 1.71, 7.843], [2.511, 9.424, 8.666], [1.383, 8.343, 6.157], [1.177, 9.173, 12.568], [2.467, 2.821, 7.604], [5.47, 8.047, 7.537], [5.261, 2.635, 7.027], [8.088, 4.217, 13.284], [9.355, 0.16, 6.793], [1.267, 4.969, 6.807], [10.402, 2.577, 6.718], [9.43, 6.233, 9.193], [3.481, 10.419, 6.008], [10.253, 1.352, 8.968], [1.74, 10.24, 9.782], [5.185, 6.385, 9.749], [2.72, 5.62, 6.487], [3.712, 3.359, 12.901], [4.473, 4.058, 14.099], [5.847, 1.767, 9.5], [5.907, 7.023, 12.302], [0.491, 5.88, 14.969], [7.583, 8.795, 6.208], [6.082, 9.27, 6.673], [5.886, 1.864, 11.171], [5.115, 9.995, 13.313], [8.976, 7.717, 9.743], [2.229, 6.995, 5.723], [10.322, 0.529, 11.39], [9.071, 9.065, 6.864], [2.196, 9.582, 5.438], [2.0, 9.031, 19.852], [1.453, 8.596, 7.763], [3.56, 4.339, 5.82], [7.443, 7.567, 10.241], [3.37, 10.364, 7.648], [9.823, 8.36, 10.952], [4.518, 7.212, 8.546], [3.714, 2.834, 6.507], [9.711, 4.975, 15.35], [9.338, 4.173, 10.968], [10.19, 9.524, 12.071], [7.91, 4.037, 11.733], [2.777, 4.489, 12.14], [0.804, 1.035, 10.18], [2.798, 2.161, 13.442], [3.457, 1.497, 5.577], [0.332, 9.779, 21.536], [3.836, 2.006, 21.744], [2.518, 7.746, 17.567], [8.794, 1.791, 15.803], [4.735, 0.352, 18.908], [7.335, 0.533, 23.124], [5.586, 3.319, 19.962], [7.331, 9.779, 21.537], [9.149, 3.222, 20.009], [7.644, 8.606, 17.624], [2.32, 2.294, 15.831], [5.583, 6.94, 23.555], [7.392, 4.267, 19.437], [3.834, 0.532, 23.123], [0.252, 1.78, 16.478], [6.838, 10.241, 18.611], [7.768, 5.123, 15.156], [2.083, 8.37, 22.02], [9.084, 3.124, 22.04], [9.082, 4.498, 23.509], [2.084, 1.683, 23.56], [9.295, 7.261, 18.24], [5.584, 8.37, 22.02], [0.009, 9.998, 19.381], [1.438, 8.904, 16.157], [4.043, 4.591, 19.471], [3.775, 4.73, 15.855], [6.062, 7.162, 17.551], [3.738, 9.167, 18.864], [7.332, 5.79, 23.134], [3.833, 5.79, 23.134], [5.542, 8.373, 19.348], [9.082, 6.939, 23.555], [5.582, 9.744, 23.487], [7.412, 6.943, 14.19], [2.081, 4.498, 23.509], [5.584, 3.122, 22.041], [3.172, 10.123, 16.74], [8.978, 5.584, 19.271], [0.233, 10.337, 15.605], [0.333, 5.789, 23.133], [3.016, 6.289, 19.263], [3.831, 4.53, 21.555], [0.334, 0.533, 23.123], [0.98, 0.814, 18.16], [3.895, 3.847, 17.599], [9.268, 8.314, 19.897], [0.332, 4.531, 21.553], [5.583, 4.498, 23.508], [7.334, 4.532, 21.554], [0.254, 3.404, 17.61], [0.334, 2.008, 21.744], [9.086, 9.742, 23.488], [2.082, 6.939, 23.553], [5.86, 5.664, 18.913], [3.833, 7.254, 21.738], [0.332, 7.253, 21.736], [9.084, 8.369, 22.02], [7.805, 6.256, 16.911], [5.095, 6.115, 16.127], [2.085, 3.122, 22.04], [9.084, 1.682, 23.562], [7.333, 7.253, 21.737], [7.335, 2.008, 21.745], [6.656, 0.908, 16.984], [7.658, 3.153, 17.886], [0.23, 4.299, 19.33], [5.586, 1.682, 23.562], [2.084, 9.745, 23.488], [0.772, 6.256, 18.453], [0.097, 7.399, 15.452], [3.828, 9.778, 21.535], [2.175, 3.516, 19.815], [3.111, 1.764, 18.018], [1.912, 2.235, 14.523], [2.596, 8.331, 14.595], [9.109, 9.773, 13.209], [3.04, 3.749, 9.964], [1.943, 5.4, 15.527], [2.057, 6.777, 18.433], [0.572, 2.26, 14.342], [9.164, 1.641, 13.462], [6.34, 8.949, 13.611], [4.653, 10.411, 14.825], [4.348, 9.787, 16.051], [8.656, 0.305, 19.093], [6.563, 7.608, 13.38], [0.021, 8.788, 17.725], [5.123, 8.893, 16.734], [8.74, 8.994, 15.274]]}, "structure_after_r2SCAN": {"cell_angstrom": [10.5, 10.5, 29.0], "elements": "Si O O O O Si O Si O O O O O O O O Si O O O O Si Si O Si Si Si Si O O O O O O O O O Si O O O Si Si O O O Si O Si Si Si Si O O Si O O O O O O O Si Si O O Si Si O Si O O O O O O O Hf O O O O O O Hf Hf Hf Hf Hf Hf Hf O O Hf Hf Hf Hf Hf Hf Hf Hf Hf Hf O O O O O Hf O O O Hf O O Hf O O O O O O O O O O O O O Hf O O Hf O O O O O Hf O O O O O O Ca B O O Ca O B O Ca O O B O B O O Ca", "tags": "000001100110010111111111100010001000000110111110011101001001010011111110221112121112121112222121111112212212211121221112221222122211222211122112111111111111111111", "positions_angstrom": [[9.438, 1.567, 7.574], [3.667, 6.087, 7.733], [10.252, 8.343, 5.953], [7.912, 2.169, 7.727], [0.241, 3.894, 8.855], [2.745, 8.431, 12.736], [7.458, 2.675, 14.776], [0.986, 3.529, 7.482], [6.335, 0.138, 7.488], [7.029, 4.923, 10.541], [5.868, 0.588, 12.062], [3.45, 8.221, 9.256], [4.907, 9.695, 5.596], [1.8, 2.288, 10.408], [9.073, 8.654, 8.453], [0.77, 5.866, 13.059], [1.918, 5.772, 11.966], [7.504, 2.491, 11.36], [1.255, 5.536, 10.476], [4.818, 2.928, 11.459], [3.985, 9.377, 12.278], [6.441, 6.409, 10.753], [7.864, 1.981, 16.218], [2.835, 7.071, 11.834], [10.307, 5.033, 9.903], [6.342, 1.71, 7.843], [2.511, 9.424, 8.666], [1.383, 8.343, 6.157], [1.306, 9.103, 12.462], [2.467, 2.821, 7.604], [5.47, 8.047, 7.537], [5.261, 2.635, 7.027], [7.876, 4.457, 13.039], [9.355, 0.16, 6.793], [1.267, 4.969, 6.807], [10.402, 2.577, 6.718], [9.43, 6.233, 9.193], [3.481, 10.419, 6.008], [10.253, 1.352, 8.968], [1.76, 10.263, 9.76], [5.193, 6.366, 9.713], [2.72, 5.62, 6.487], [3.878, 3.324, 12.773], [4.676, 3.944, 13.991], [5.864, 1.758, 9.435], [6.053, 6.637, 12.279], [0.627, 5.671, 14.717], [7.583, 8.795, 6.208], [6.082, 9.27, 6.673], [6.025, 1.859, 11.086], [5.329, 9.86, 13.047], [8.986, 7.725, 9.756], [2.229, 6.995, 5.723], [10.418, 0.543, 11.38], [9.071, 9.065, 6.864], [2.196, 9.582, 5.438], [2.414, 8.667, 19.401], [1.453, 8.596, 7.763], [3.56, 4.339, 5.82], [7.447, 7.562, 10.225], [3.37, 10.364, 7.648], [9.842, 8.394, 10.941], [4.518, 7.212, 8.546], [3.714, 2.834, 6.507], [9.803, 4.782, 14.928], [9.488, 4.228, 11.02], [10.303, 9.539, 12.067], [7.957, 4.071, 11.545], [2.948, 4.489, 12.052], [0.846, 1.072, 10.157], [2.996, 2.057, 13.154], [3.457, 1.497, 5.577], [0.775, 9.452, 21.072], [4.28, 1.678, 21.28], [3.072, 7.292, 17.117], [9.256, 1.186, 15.775], [5.188, 0.091, 18.687], [7.778, 0.205, 22.661], [6.066, 3.032, 19.456], [7.774, 9.451, 21.074], [9.521, 2.955, 19.493], [8.061, 8.494, 17.406], [2.665, 1.95, 15.528], [6.026, 6.612, 23.092], [7.849, 4.081, 18.973], [4.278, 0.204, 22.659], [0.744, 1.516, 16.275], [7.361, 10.014, 18.607], [7.805, 4.87, 15.02], [2.526, 8.043, 21.556], [9.527, 2.796, 21.576], [9.525, 4.17, 23.046], [2.528, 1.355, 23.096], [9.81, 7.006, 17.813], [6.027, 8.042, 21.556], [0.491, 9.782, 19.045], [1.887, 8.61, 15.892], [4.504, 4.341, 19.07], [4.021, 4.822, 15.621], [6.557, 7.007, 17.266], [4.219, 8.928, 18.626], [7.776, 5.462, 22.671], [4.276, 5.462, 22.67], [6.025, 8.129, 19.106], [9.526, 6.611, 23.092], [6.025, 9.416, 23.023], [7.55, 6.886, 14.175], [2.524, 4.17, 23.045], [6.028, 2.794, 21.577], [3.61, 9.81, 16.563], [9.447, 5.378, 18.933], [0.88, 10.128, 15.278], [0.776, 5.461, 22.669], [3.423, 6.006, 18.988], [4.275, 4.202, 21.091], [0.778, 0.205, 22.66], [1.515, 0.647, 17.939], [4.23, 3.697, 17.158], [9.722, 8.081, 19.477], [0.776, 4.203, 21.09], [6.026, 4.17, 23.045], [7.777, 4.204, 21.09], [0.598, 3.262, 17.169], [0.777, 1.68, 21.281], [9.53, 9.415, 23.024], [2.525, 6.611, 23.09], [6.269, 5.47, 18.592], [4.277, 6.926, 21.275], [0.776, 6.925, 21.273], [9.527, 8.041, 21.557], [8.264, 6.125, 16.68], [5.792, 5.707, 15.825], [2.529, 2.794, 21.576], [9.528, 1.354, 23.098], [7.776, 6.925, 21.274], [7.779, 1.68, 21.282], [7.058, 0.826, 17.032], [7.988, 3.425, 17.042], [0.67, 4.06, 18.924], [6.03, 1.355, 23.099], [2.528, 9.417, 23.025], [1.226, 6.013, 18.092], [0.384, 7.123, 15.447], [4.272, 9.45, 21.072], [2.622, 3.227, 19.366], [3.67, 1.519, 17.652], [2.148, 2.049, 14.264], [2.923, 8.007, 14.271], [9.274, 9.829, 13.234], [3.176, 3.733, 9.891], [2.096, 5.103, 15.147], [2.527, 6.479, 18.091], [0.804, 2.162, 14.147], [9.206, 1.739, 13.473], [6.523, 8.78, 13.121], [4.983, 10.203, 14.605], [4.749, 9.518, 15.802], [9.188, 0.158, 18.828], [6.751, 7.412, 13.256], [0.44, 8.664, 17.368], [5.544, 8.578, 16.372], [9.204, 9.256, 15.396]]}, "run_times": ["melt and quench of 2 cells with the learned potential PET-MAD, 64 runs (162 atoms): 2,116 to 6,489 s each on 4 vCPUs (AMD EPYC, Intel Xeon).", "r²SCAN relaxation, 128 runs (162 atoms): 113 to 1,052 s each on 16 vCPUs (AMD EPYC, Intel Xeon).", "HSE06 single point, 4 runs (162 atoms): 430 to 796 s each on 16 vCPUs (AMD EPYC, Intel Xeon)."]}